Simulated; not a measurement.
{"formula": "TiFeRhAl", "space_group": "F-43m", "property": "point defect", "of": {"defect": "Fe vacancy"}, "method": {"name": "HSE06 supercell at one k-point, with the atoms held where r²SCAN left them after a search in PBEsol, and corrected for its size", "program": "VASP 6.6.1, with our DFT code for the band gap and the permittivities, and pydefect 0.10.1 for the correction"}, "notes": ["HSE06 may make the gap of a non-magnetic compound of Fe far too wide, as it does pyrite's by over 1 eV, so levels may lie nearer one edge or both than is given.", "The remaining notes are on the crystal's structure and ground state.", "In an intermetallic compound, boride, carbide or silicide of a transition metal, the gap in r²SCAN can be too wide as well as too narrow."], "caution": "Some of these results are doubtful; see the notes after them.", "values": {"host_band_gap_eV": 1.29, "stable_charges": null, "transition_levels": [{"charges": "0/-1", "above_valence_band_eV": null, "below_conduction_band_eV": null}, {"charges": "-1/-2", "above_valence_band_eV": null, "below_conduction_band_eV": null}]}, "structure": {"cell": {"a": 5.924}, "sites": [["Ti", "4a", 0, 0, 0], ["Fe", "4c", 0.25, 0.25, 0.25], ["Rh", "4d", 0.75, 0.75, 0.75], ["Al", "4b", 0.5, 0.5, 0.5]], "relaxed_in": "r²SCAN", "starting_structure": "a calculated one from the Open Quantum Materials Database"}, "ground_state": {"method": "r²SCAN", "program": "our DFT code", "energy_above_hull_meV_per_atom": 0, "magnetic_order": "none"}, "notes_on_the_results": {"notes": ["Charges from +2 to −4 were calculated, in a supercell of 64 atoms whose images lie 10.3 Å apart. There, at one mean-value k-point, away from Γ, VASP relaxed 13 defect structures with PBEsol, and then, with r²SCAN, the best at each charge that the defect held. A relaxation stops, often at its first step in the second functional, once it is predicted to gain under 4 meV more in the first or 8 meV in the second, and that gain is counted. One that runs out of steps may have up to 50 meV left. The size correction (after Kumagai and Oba) uses a static permittivity of 54. Across a direct gap of only 0.40 eV that permittivity may be too large, and so the correction too small.", "VASP then ran HSE06 on two of the defect's structures and on the perfect cell, with the atoms held. Those are the states that were stable in r²SCAN or might become so, and the hybrid hasn't tested any other charge. The valence-band top is the perfect cell's highest level, moved by r²SCAN's step from its k-point to the true top, and the gap of 1.3 eV is HSE06's by our DFT code.", "In a hybrid, at least one of this crystal's defects came out stable throughout the gap with its spin spread over many atoms. So the host's own atoms probably take moments in any cell that has spin, which then lies far too low beside those that were run without it. No charge or level here is settled.", "As the Fermi level rises through the gap, the defect's charge seems to go from 0 to −1, then −2. (0/−1) isn't settled: at a charge of 0, a further hole may well be held like the one before it, but this method can't show by how much. (−1/−2) isn't settled: at a charge of −1, its hole might trap itself in so polar a crystal, and no distortion that would trap it was calculated. It isn't known whether the defect can turn positive.", "Counting from the valence-band top, the study from r²SCAN's energies, in the same gap, has (0/−1) not settled; (−1/−2) not settled. Not all of that study's levels are settled.", "At a charge of −2, its 4 nearest Ti (at first 2.57 Å away) move about 0.05 Å inwards, its 4 nearest Al (at first 2.57 Å away) move by under 0.05 Å on average, and its 6 nearest Rh (at first 2.96 Å away) move by under 0.05 Å on average."], "on_the_method": {"known_error": "This sort of defect wasn't checked systematically, but donors' levels deeper than 0.1 eV were 0.3 eV from measured ones on average, and anion vacancies' 0.5 eV."}}, "run_times": {"this_property": ["Our DFT code, r²SCAN single point (4 atoms, 6×6×6 k-mesh): 3 s on 4 vCPUs (AMD EPYC).", "Our DFT code, HSE06 single point with band energies (4 atoms, 7×7×7 k-mesh, bands at 3 k-points): 51 s on 16 vCPUs (Intel Xeon).", "Our DFT code, r²SCAN single point with band energies (4 atoms, 7×7×7 k-mesh, bands at 4 k-points): 7 s on 4 vCPUs (Intel Xeon).", "Our DFT code, r²SCAN DFPT Γ-point phonons, permittivity and Born charges with their ground state (4 atoms, 9×9×9 k-mesh, 14×14×14 k-mesh for the density and further k-points of its own for the field's response): 73 s on 4 vCPUs (AMD EPYC).", "pydefect, finite-size charge corrections, 16 runs: 1 to 3 s each on 4 vCPUs (AMD EPYC), summing to 33 s.", "Its runs, timed or not, include those on the perfect crystal, and the semilocal search for the defect's structures."]}}